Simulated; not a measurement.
{"series": "the step X–H + H on an anion → bare X + H₂, in a cell of charge +1 (X is the site's own atom), at the dangling bonds in a stack of SiO₂ on Ge(001)", "what_changes": "the site", "about": "These values are gathered from the members' own records, and the series may have further members that aren't given here. A pair of members is compared in the methods that have both. The methods disagree on it if two put it in opposite orders, each by more than any stated margin, and it's otherwise too close to tell if one is within that margin. Signs are counted likewise. A percentage is null where the mean size is within the margin. Agreement between methods doesn't show that they're right.", "quantities": [{"quantity": "the barrier from the start, in eV", "methods_and_checks": ["Plane-wave PAW DFT, with waves that fade out about a cutoff of 510 eV and end at 561, the one k-point (¼, ¼, ¼) and 0.01 eV of Gaussian smearing. A learned potential proposed each route, and r²SCAN and HSE06 each relaxed its ends and its elastic band, unless a member's note says otherwise. The other hybrids are single points on HSE06's path, and the other functionals on r²SCAN's. Each member has its own lowest route, so the partner atoms can differ, as well as what the series changes. A route has a start and an end. Each is this route's own local minimum, with the reactants or the products side by side, and their lowest form can lie well under it. A site alone was relaxed once from the clean stack's structure, with no search for lower forms. Against 10 measured activation energies of H₂'s reaction with dangling bonds and of the H's loss, with zero-point terms, HSE06 was 0.35 eV off on average (16% of their size). That missed our marks, but beat predicting no change between like cases. The others' mean misses were: HISS 0.36 eV (17%), r²SCAN 0.39 eV (18%). At the Si and Ge of a channel, its barriers counted from H₂ in the gas were on average 0.33 eV too low (21%), and its energies to free an H atom 0.48 eV too high (18%). Some of the measured barriers count from H₂ dissolved in the oxide, which could move that first error by 0.1 eV (6%) either way. Those are all in Si, SiGe, SiC or SiO₂, and no other material's, passivant's or step's energy was checked. "], "members": [{"member": "a dangling bond on Ge, backed by three Ge, at H97, 0.7 Å into the Ge from interface 1, Ge(001) under SiO₂", "note": "In r²SCAN another route's start, with the reactants placed otherwise, lies 0.44 eV under this one's, so the barrier from there is that much higher.", "HSE06": 0.64, "HISS": 0.78, "r²SCAN": 0.51}, {"member": "a dangling bond on Ge, backed by three Ge, at H99, 1.1 Å into the Ge from interface 2, Ge(001) under SiO₂", "note": "In r²SCAN another route's start, with the reactants placed otherwise, lies 0.31 eV under this one's, so the barrier from there is that much higher. An H lies between its bonds at only one of HSE06's and r²SCAN's tops. So r²SCAN's zero-point terms may not suit the hybrids' barriers, and neither the hybrids' rates nor an isotope ratio is given.", "r²SCAN": 0.57}, {"member": "a dangling bond on Si, backed by two O and one Ge, at H101, 1.1 Å into the amorphous SiO₂ from interface 2, Ge(001) under SiO₂", "note": "In HSE06 and r²SCAN the step between the relaxed ends differs from its name, as Si100–O184 also forms. In r²SCAN another route's start, with the reactants placed otherwise, lies 0.49 eV under this one's, so the barrier from there is that much higher.", "HSE06": 0.65, "HISS": 0.83, "r²SCAN": 0.51}], "agreement": {"margin": 0.05, "all methods": {"on_each_member's_sign": {"agree": 2, "disagree": 0}, "on_each_pair's_order": {"agree": 0, "disagree": 0, "too_close_to_tell": 1}}, "HSE06 against r²SCAN": {"on_each_member's_sign": {"agree": 2, "disagree": 0}, "on_each_pair's_order": {"agree": 0, "disagree": 0, "too_close_to_tell": 1}, "mean_difference": 0.135, "mean_absolute_difference_as_percent_of_the_mean_size": 26.5, "mean_absolute_difference_in_changes_between_members_as_percent_of_their_mean_size": null}, "HISS against r²SCAN": {"on_each_member's_sign": {"agree": 2, "disagree": 0}, "on_each_pair's_order": {"agree": 0, "disagree": 0, "too_close_to_tell": 1}, "mean_difference": 0.295, "mean_absolute_difference_as_percent_of_the_mean_size": 57.8, "mean_absolute_difference_in_changes_between_members_as_percent_of_their_mean_size": null}}}, {"quantity": "the reverse barrier, in eV", "methods_and_checks": ["Plane-wave PAW DFT, with waves that fade out about a cutoff of 510 eV and end at 561, the one k-point (¼, ¼, ¼) and 0.01 eV of Gaussian smearing. A learned potential proposed each route, and r²SCAN and HSE06 each relaxed its ends and its elastic band, unless a member's note says otherwise. The other hybrids are single points on HSE06's path, and the other functionals on r²SCAN's. Each member has its own lowest route, so the partner atoms can differ, as well as what the series changes. A route has a start and an end. Each is this route's own local minimum, with the reactants or the products side by side, and their lowest form can lie well under it. A site alone was relaxed once from the clean stack's structure, with no search for lower forms. Against 10 measured activation energies of H₂'s reaction with dangling bonds and of the H's loss, with zero-point terms, HSE06 was 0.35 eV off on average (16% of their size). That missed our marks, but beat predicting no change between like cases. The others' mean misses were: HISS 0.36 eV (17%), r²SCAN 0.39 eV (18%). At the Si and Ge of a channel, its barriers counted from H₂ in the gas were on average 0.33 eV too low (21%), and its energies to free an H atom 0.48 eV too high (18%). Some of the measured barriers count from H₂ dissolved in the oxide, which could move that first error by 0.1 eV (6%) either way. Those are all in Si, SiGe, SiC or SiO₂, and no other material's, passivant's or step's energy was checked. "], "members": [{"member": "a dangling bond on Ge, backed by three Ge, at H97, 0.7 Å into the Ge from interface 1, Ge(001) under SiO₂", "note": "In r²SCAN another route's start, with the reactants placed otherwise, lies 0.44 eV under this one's, so the barrier from there is that much higher.", "HSE06": 0.31, "HISS": 0.38, "r²SCAN": 0.26}, {"member": "a dangling bond on Si, backed by two O and one Ge, at H101, 1.1 Å into the amorphous SiO₂ from interface 2, Ge(001) under SiO₂", "note": "In HSE06 and r²SCAN the step between the relaxed ends differs from its name, as Si100–O184 also forms. In r²SCAN another route's start, with the reactants placed otherwise, lies 0.49 eV under this one's, so the barrier from there is that much higher.", "HSE06": 1.24, "HISS": 1.31, "r²SCAN": 1.24}], "agreement": {"margin": 0.05, "all methods": {"on_each_member's_sign": {"agree": 2, "disagree": 0}, "on_each_pair's_order": {"agree": 1, "disagree": 0}}, "HISS against HSE06": {"on_each_member's_sign": {"agree": 2, "disagree": 0}, "on_each_pair's_order": {"agree": 1, "disagree": 0}, "mean_difference": 0.07, "mean_absolute_difference_as_percent_of_the_mean_size": 9.0, "mean_absolute_difference_in_changes_between_members_as_percent_of_their_mean_size": 0.0}, "r²SCAN against HSE06": {"on_each_member's_sign": {"agree": 2, "disagree": 0}, "on_each_pair's_order": {"agree": 1, "disagree": 0}, "mean_difference": -0.025, "mean_absolute_difference_as_percent_of_the_mean_size": 3.2, "mean_absolute_difference_in_changes_between_members_as_percent_of_their_mean_size": 5.4}}}, {"quantity": "the reaction energy, in eV", "methods_and_checks": ["Plane-wave PAW DFT, with waves that fade out about a cutoff of 510 eV and end at 561, the one k-point (¼, ¼, ¼) and 0.01 eV of Gaussian smearing. A learned potential proposed each route, and r²SCAN and HSE06 each relaxed its ends and its elastic band, unless a member's note says otherwise. The other hybrids are single points on HSE06's path, and the other functionals on r²SCAN's. Each member has its own lowest route, so the partner atoms can differ, as well as what the series changes. A route has a start and an end. Each is this route's own local minimum, with the reactants or the products side by side, and their lowest form can lie well under it. A site alone was relaxed once from the clean stack's structure, with no search for lower forms. Against 10 measured activation energies of H₂'s reaction with dangling bonds and of the H's loss, with zero-point terms, HSE06 was 0.35 eV off on average (16% of their size). That missed our marks, but beat predicting no change between like cases. The others' mean misses were: HISS 0.36 eV (17%), r²SCAN 0.39 eV (18%). At the Si and Ge of a channel, its barriers counted from H₂ in the gas were on average 0.33 eV too low (21%), and its energies to free an H atom 0.48 eV too high (18%). Some of the measured barriers count from H₂ dissolved in the oxide, which could move that first error by 0.1 eV (6%) either way. Those are all in Si, SiGe, SiC or SiO₂, and no other material's, passivant's or step's energy was checked. "], "members": [{"member": "a dangling bond on Ge, backed by three Ge, at H97, 0.7 Å into the Ge from interface 1, Ge(001) under SiO₂", "note": "In r²SCAN another route's start, with the reactants placed otherwise, lies 0.44 eV under this one's, so the barrier from there is that much higher.", "HSE06": 0.33, "HISS": 0.39, "r²SCAN": 0.25}, {"member": "a dangling bond on Si, backed by two O and one Ge, at H101, 1.1 Å into the amorphous SiO₂ from interface 2, Ge(001) under SiO₂", "note": "In HSE06 and r²SCAN the step between the relaxed ends differs from its name, as Si100–O184 also forms. In r²SCAN another route's start, with the reactants placed otherwise, lies 0.49 eV under this one's, so the barrier from there is that much higher.", "HSE06": -0.59, "HISS": -0.48, "r²SCAN": -0.73}], "agreement": {"margin": 0.05, "all methods": {"on_each_member's_sign": {"agree": 2, "disagree": 0}, "on_each_pair's_order": {"agree": 1, "disagree": 0}}, "HISS against HSE06": {"on_each_member's_sign": {"agree": 2, "disagree": 0}, "on_each_pair's_order": {"agree": 1, "disagree": 0}, "mean_difference": 0.085, "mean_absolute_difference_as_percent_of_the_mean_size": 18.5, "mean_absolute_difference_in_changes_between_members_as_percent_of_their_mean_size": 5.4}, "r²SCAN against HSE06": {"on_each_member's_sign": {"agree": 2, "disagree": 0}, "on_each_pair's_order": {"agree": 1, "disagree": 0}, "mean_difference": -0.11, "mean_absolute_difference_as_percent_of_the_mean_size": 23.9, "mean_absolute_difference_in_changes_between_members_as_percent_of_their_mean_size": 6.5}}}]}